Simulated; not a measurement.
{"formula": "Dy2CdGe2", "space_group": "P4/mbm", "property": "orbital make-up of the electronic states", "method": {"name": "r²SCAN, with Löwdin's projections of the states", "program": "our DFT code", "known_error": "In our tests on 61 crystals, our DFT code and VASP agreed within 0.05 eV on a centre and 1 point on a share nine times in ten, but another choice of orbitals often changes a share by 10 to 60% of itself, and typically moves a centre by 0.1 eV, or by 0.3 for an early metal's d and 0.7 for a metal's p."}, "notes": ["Our DFT code projects the states on free atoms' orbitals, made orthogonal by Löwdin's method, and our own script averages over energy, so counts and shares are approximate.", "A shell's centre is the mean energy of the middle 80% of its filled states, over all its element's atoms, and its marks are the means around their 10% and 90% points. Its count includes its share of the bonds, so a formally empty shell has one too.", "In our tests against measurement (in arXiv:1505.05245 and arXiv:2007.11150), r²SCAN put the d states of Zn and Cd 1.6 to 3.2 eV too high.", "Energies are from the Fermi level, and states are counted down to −17 eV. A shell may have gaps between its marks, so its centre is a mean and needn't be a level. Weight in a distant band can pull a mark far out, and the centre too.", "Densities of states are of both spins, and are converged to about 5%, except beside narrow peaks and in dips. Those at the Fermi level are averaged over about 0.1 eV, so beside a steep edge they take in its tail.", "The rest of the states lies in shells that aren't named, such as most elements' outer s, or in no orbital, as between the atoms. Most metals' empty p shells aren't projected on, so their neighbours' counts and shares take in part of that weight.", "The d shell of Dy is wide enough to take in part of the neighbours' states, so its weight in the filled states and at the Fermi level can be too high.", "The remaining notes are on the crystal's structure and ground state.", "Dy is calculated as trivalent, with its 4f electrons held in the core, so their moment and levels are left out. Its PAW file is pslibrary's, regenerated with an added f projector that was set by agreement with VASP."], "values": {"filled_shells": {"Dy 5d": {"electrons_per_atom": 2.3, "centre_eV": -2.39, "lower_mark_eV": -7.6, "upper_mark_eV": -0.5}, "Cd 4d": {"electrons_per_atom": 9.9, "centre_eV": -9.21, "lower_mark_eV": -9.5, "upper_mark_eV": -8.9}, "Ge 4s": {"electrons_per_atom": 1.4, "centre_eV": -8.96, "lower_mark_eV": -10.7, "upper_mark_eV": -5.2}, "Ge 4p": {"electrons_per_atom": 3.1, "centre_eV": -2.88, "lower_mark_eV": -6.2, "upper_mark_eV": -1.1}}, "states_at_the_fermi_level_per_eV_per_atom": 0.28, "mean_states_per_eV_per_atom_in_ranges_from_the_fermi_level": {"−1.5 to 0 eV": 0.46, "−0.3 to 0 eV": 0.26, "0 to 0.3 eV": 0.27, "0 to 1.5 eV": 0.39}, "shares_at_the_fermi_level_percent": {"Dy 5d": 70, "Ge 4p": 20, "Cd 4d": 1, "the rest": 9}, "states_at_the_fermi_level_per_eV_per_atom_of_its_element": {"Dy 5d": 0.49, "Cd 4d": 0.012, "Ge 4s": 0.003, "Ge 4p": 0.14}}, "structure": {"cell": {"a": 7.285, "c": 4.167}, "sites": [["Dy", "4g", 0.1789, 0.6789, 0], ["Cd", "2b", 0, 0, 0.5], ["Ge", "4h", 0.3792, 0.8792, 0.5]], "relaxed_in": "r²SCAN", "starting_structure": "a calculated one from the Materials Project"}, "ground_state": {"method": "r²SCAN", "program": "our DFT code", "energy_above_hull_meV_per_atom": 0, "magnetic_order_without_4f_moments": "none"}, "notes_on_the_results": {"notes": ["Within 1.5 eV of the Fermi level the density of states, per eV and atom and averaged over about 0.1 eV, is highest (0.84) at the upper end of that range. Within 1.5 eV of the Fermi level it is lowest (0.21) at +0.40 eV."]}, "run_times": {"this_property": ["Our DFT code, r²SCAN single point with density of states (10 atoms, 225 k-points, 1,296-point k-mesh for the density of states): 24 s on 16 vCPUs (AMD EPYC)."]}}